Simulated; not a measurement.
{"formula": "MgGeF4", "space_group": "C2", "property": "refractive index and optical absorption", "method": {"name": "r²SCAN+rVV10 by independent particles, moved to HSE06's gap, without excitons, local fields, phonons or spin–orbit coupling", "program": "dft", "known_error": "In our tests on 54 crystals with direct gaps over 1.2 eV, it missed the refractive index measured below the gap by 3% on average, while Abbe numbers were about a quarter too high, and absorption near the edge was often only half the measured."}, "notes": ["Local fields would lower the index and the absorption most for light polarised perpendicular to its layers. In our tests on four layered semiconductors, that index less the one within the layers was 0.2 to 0.6 too high, so a large birefringence may be half the real one, and a small one many times too small or of the wrong sign.", "The onsets rest on HSE06's gap, which is too narrow in such halides, and leave out excitons, which lower a real edge and so take back part of that error. In our tests on five, that gap lay from 1.5 eV under the measured edge of absorption to 0.3 above it.", "The remaining notes are on the crystal's structure and ground state.", "The gap of a halide in r²SCAN+rVV10 is typically 25 to 35% too narrow, by our tests."], "values": {"refractive_index_at_long_wavelengths": 1.57, "electronic_permittivity": 2.46, "refractive_index_at_589_nm": 1.59, "refractive_index_at_589_nm_by_polarisation": {"along a": 1.55, "perpendicular to the ab plane": 1.59, "along b": 1.63}, "birefringence_at_long_wavelengths": 0.064, "birefringence_at_589_nm": 0.077, "abbe_number": 36, "onset_of_direct_absorption_at_1_per_μm_eV": 5.67, "onset_above_band_gap_eV": 0.0, "onset_of_direct_absorption_at_10_per_μm_eV": 5.73, "direct_absorption_at_589_nm_per_μm": 0, "efficiency_of_an_ideal_solar_cell_0.5_μm_thick_by_direct_absorption_percent": 0.0}, "structure": {"cell": {"a": 13.432, "b": 5.554, "c": 4.689, "beta": 110.22}, "sites": [["Mg", "2a", 0, 0, 0], ["Mg", "2b", 0, 0.4521, 0.5], ["Ge", "4c", 0.1938, 0.8059, 0.6624], ["F", "4c", 0.0592, 0.7438, 0.3224], ["F", "4c", 0.063, 0.2302, 0.3086], ["F", "4c", 0.1321, 0.9841, 0.8923], ["F", "4c", 0.1454, 0.5323, 0.8095]], "relaxed_in": "r²SCAN+rVV10", "starting_structure": "a calculated one from the Alexandria database"}, "ground_state": {"method": "r²SCAN+rVV10", "program": "dft", "energy_above_hull_meV_per_atom": 92, "magnetic_order": "none"}, "notes_on_the_results": {"notes": ["Every transition is moved up by 0.80 eV, which makes the least direct gap 5.67 eV, as in HSE06. That is also its band gap.", "The transition across r²SCAN+rVV10's least direct gap, at Γ, is allowed: its Kane energy 2|p|²/m is 2.64 eV, as a mean over polarisations.", "Some polarisation reaches 1 per μm at 5.67 eV, and at 6.49 eV all of them do, a spread of 0.82 eV. The first polarisation lies along b and the last perpendicular to the bc plane, 90° apart.", "Up to 13 eV, the mean ε₂, smoothed, has 5 peaks, of which the lowest in energy and the most prominent are 2.4 at 6.2 eV, 2.8 at 7.3 eV, 3.1 at 8.3 eV and 1.7 at 10.0 eV.", "The remaining notes are on the crystal's structure and ground state.", "The crystal's relaxation began in space group P1 with 12 atoms in the primitive cell, and ended within 0.03 Å of the higher symmetry of space group C2."]}, "run_times": {"this_property": ["HSE06 single point with band energies (12 atoms, 36 k-points, bands at 5 k-points): 21 s on 16 vCPUs (AMD EPYC).", "r²SCAN+rVV10 single point with independent-particle optics, 2 runs (12 atoms, 120 k-points): 16 s (1 k-point for the optics, 23 empty bands) and 91 s (36 empty bands) on 16 vCPUs (AMD EPYC).", "Together these used 34 vCPU-minutes."]}}